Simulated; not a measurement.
{"formula": "LaCo", "space_group": "R-3m", "property": "optical response and colour of a metal", "method": {"name": "r²SCAN+rVV10", "program": "dft", "known_error": "In our tests on 21 metals, its reflectance near 633 nm missed the measured one by 4 percentage points in the median, but by 19 to 28 in copper, TiN and AuAl₂, and in an earlier test by 38 in VN."}, "notes": ["The spectrum is that of independent particles, without local fields or spin–orbit coupling. The free electrons' damping isn't calculated, but taken as 0.1 eV. The transitions between bands are smeared by 0.1 eV, and their lifetimes, which would smooth peaks and dips, are left out.", "A reflectance is a flat surface's at normal incidence, and the colour is that of its mirror reflection in daylight. They and ε are means over polarisations. The film is free-standing and has that mean ε, and the sunlight is AM1.5G. The sphere is far smaller than the wavelength, and a value for a range is a mean over photon energy. The dip is the lowest clear local minimum from 390 to 750 nm, and its place is only rough.", "These are the figures of the magnetic order that is given, and can change much with that order. The plasma energy and colour can be far off if the moments are false. r²SCAN+rVV10 misplaces the f levels of La, so the transitions from or to them are unreliable.", "The lowest plasmon is taken as the first energy at which ε₁ rises through zero with an ε₂ under 2, or under 5 if that zero is sharp. The strongest peak of energy loss can lie far higher. Over 8 eV ε₁ often grazes zero, so the plasmon can be many eV wide, and another zero could have counted. Its energy hasn't been tested against measurement.", "The remaining notes are on the crystal's structure and ground state.", "r²SCAN puts the magnetic metals Cr, Fe and Co too low in energy beside many of their compounds, so one that has been made can seem unstable, most of all where that element is among its competing phases.", "r²SCAN+rVV10 can give a metal moments that are too large, or that the real one lacks, and can choose the wrong order."], "caution": "The crystal's structure or ground state is in some doubt; see the notes after the results.", "structure": {"cell": {"a": 4.009, "c": 21.716}, "sites": [["La", "6c", 0, 0, 0.092], ["Co", "6c", 0, 0, 0.3332]], "relaxed_in": "r²SCAN+rVV10", "starting_structure": "a calculated one from the Open Quantum Materials Database"}, "values": {"unscreened_plasma_energy_of_free_electrons_eV": 2.8, "least_unscreened_plasma_energy_over_polarisations_eV": 1.65, "polarisation_of_plasmon_and_onset": "across c", "lowest_plasmon_eV": 10.67, "interband_onset_eV": null, "reflectance_percent": {"450 nm": 53, "550 nm": 56, "633 nm": 52, "650 nm": 52}, "permittivity_at_633_nm": {"ε1": 5.1, "ε2": 22}, "dip_in_reflectance": {"wavelength_nm": 660, "reflectance_percent": 52}, "interband_ε2": {"0.5 eV": 36, "0.75 eV": 25, "1 eV": 30, "1.25 eV": 27, "1.5 eV": 28, "2 eV": 23, "3 eV": 15, "5 eV": 5.6}, "colour_CIELAB": {"L*": 79, "a*": -3, "b*": 1, "C*": 3}, "sunlight_absorbed_by_an_opaque_piece_percent": 44, "daylight_through_a_10_nm_film_percent": 20, "width_of_hyperbolic_range_eV": 0.0, "absorption_of_a_small_sphere_in_water_um2_per_um3": {"400 to 700 nm": 14, "700 to 1350 nm": 4.7}, "mean_interband_ε2_from_800_to_2500_nm": 28}, "ground_state": {"method": "r²SCAN+rVV10", "program": "dft", "energy_above_hull_meV_per_atom": 54, "magnetic_order": "ferromagnetic"}, "notes_on_the_results": {"notes": ["The free electrons' plasma energy is 2.80 eV (3.2 across c and 1.6 along c). The plasmon is given for light polarised across c, where the crystal conducts best. That polarisation's ε₁ first rises through zero at 0.74 eV, but with an ε₂ of 26 that is too damped to count as a plasmon. The lowest zero that is sharp, or has little loss, is the plasmon at 10.67 eV.", "For light polarised across c, the ε₂ of the transitions between bands is already over 1 at 0.3 eV, the lowest energy that is looked at, so no onset is given. A clear window, in which it stays under 1 just above the plasmon, is looked for only where the plasmon lies under 5 eV.", "At 633 nm, depending on the polarisation, it reflects 54% across c and 49% along c, a contrast of 5 points.", "The absorption of a small sphere of it in water has no strong, clear peak between 0.5 and 5 eV, but rises to 99 μm² per μm³ by 5 eV. The sphere's plasmon needs ε₁ near −3.5 and a small ε₂.", "From 2.12 eV to 3.10 eV, ε₁ is negative for one polarisation and positive for another, and that is the widest of several such stretches. But to count as hyperbolic it has to be larger in size than ε₂ in both, and no such range is 0.05 eV wide. Within that stretch it comes nearest at 2.33 eV, where ε is −4.8 + 23i across c and 3.7 + 18i along c.", "The remaining notes are on the crystal's structure and ground state.", "The crystal's strongest bonds, judged by their lengths, formed layers before its relaxation, and now form a three-dimensional network.", "The crystal lies 54 meV per atom above another structure of this formula, one from our own calculations in space group P6_3/mmc."]}, "run_times": {"this_property": ["r²SCAN+rVV10 single point with independent-particle optics (4 atoms, 2,646 k-points, 94 bands, k·p interpolation between the k-points, spin-polarised): 71 s on 16 vCPUs (AMD EPYC)."]}}